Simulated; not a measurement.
{"series": "Capture at the levels of Hf_Ga–S_O in β-Ga₂O₃", "what_changes": "the charge", "about": "These values are gathered from the members' own records, and the series may have further members that aren't given here. A pair of members is compared in the methods that have both. The methods disagree on it if two put it in opposite orders, each by more than any stated margin, and it's otherwise too close to tell if one is within that margin. Signs are counted likewise. A percentage is null where the mean size is within the margin. Agreement between methods doesn't show that they're right.", "quantities": [{"quantity": "the level above the valence band, in eV", "methods_and_checks": ["DFT, in supercells of 120 to 224 sites, with the screened hybrid HSE06, r²SCAN with 1/ε∞ of exact exchange (DD-r²SCAN), the middle-range hybrid HISS and plain r²SCAN. Each has its own band edges and its own curves, along the line between the two charges' minima. A small v is a vacancy. HSE06's levels passed their lab check, missing 55 measured ones, mostly in Si, Ge and GaN, by 0.13 eV on average (10% of the gap), while HISS's and r²SCAN's failed it. HSE06's differences within a host missed by 0.14 eV, nearly their own mean size, its only three in oxides were about 0.4 eV too shallow, and no gate oxide or silicon nitride was checked."], "members": [{"member": "(+3/+2)", "note": "It lies on site 1 of O's 3 kinds (3 Ga at a mean 1.91 Å in the crystal) and site 2 of Ga's 2 kinds (6 O at a mean 2.00 Å in the crystal). +2 is never the stable charge. Its own record has further notes.", "HSE06": 1.86, "DD-r²SCAN": 2.46, "HISS": 2.6, "r²SCAN": 0.73}, {"member": "(+2/+1)", "note": "It lies on site 1 of O's 3 kinds (3 Ga at a mean 1.91 Å in the crystal) and site 2 of Ga's 2 kinds (6 O at a mean 2.00 Å in the crystal). +2 is never the stable charge. Its own record has further notes.", "HSE06": 0.77, "DD-r²SCAN": 1.4, "HISS": 1.24, "r²SCAN": 0.06}], "agreement": {"margin": 0.03, "all methods": {"on_each_member's_sign": {"disagree": 0}, "on_each_pair's_order": {"disagree": 0}}, "DD-r²SCAN against HSE06": {"on_each_member's_sign": {"disagree": 0}, "on_each_pair's_order": {"disagree": 0}, "mean_difference": 0.615, "mean_absolute_difference_as_percent_of_the_mean_size": 46.8, "mean_absolute_difference_in_changes_between_members_as_percent_of_their_mean_size": 2.8}, "HISS against HSE06": {"on_each_member's_sign": {"disagree": 0}, "on_each_pair's_order": {"disagree": 0}, "mean_difference": 0.605, "mean_absolute_difference_as_percent_of_the_mean_size": 46.0, "mean_absolute_difference_in_changes_between_members_as_percent_of_their_mean_size": 24.8}, "r²SCAN against HSE06": {"on_each_member's_sign": {"disagree": 0}, "on_each_pair's_order": {"disagree": 0}, "mean_difference": -0.92, "mean_absolute_difference_as_percent_of_the_mean_size": 70.0, "mean_absolute_difference_in_changes_between_members_as_percent_of_their_mean_size": 38.5}}}, {"quantity": "the mean of the two charges' relaxation energies, in eV", "methods_and_checks": ["DFT, in supercells of 120 to 224 sites, with the screened hybrid HSE06, r²SCAN with 1/ε∞ of exact exchange (DD-r²SCAN), the middle-range hybrid HISS and plain r²SCAN. Each has its own band edges and its own curves, along the line between the two charges' minima. A small v is a vacancy. These missed their lab check: 20 in HSE06, mostly in GaN, were too large by 0.17 eV on average (53% of their mean), as an offset and not a factor, though changes within a host were good to 28%."], "members": [{"member": "(+3/+2)", "note": "It lies on site 1 of O's 3 kinds (3 Ga at a mean 1.91 Å in the crystal) and site 2 of Ga's 2 kinds (6 O at a mean 2.00 Å in the crystal). +2 is never the stable charge. Its own record has further notes. HSE06's, HISS's and r²SCAN's rest on an extended curve. In r²SCAN the relaxation energy of Hf_Ga–S_O(+3) is from a calculated point that the curves leave out, where the carrier has partly spread.", "HSE06": 2.56, "DD-r²SCAN": 2.75, "HISS": 2.93}, {"member": "(+2/+1)", "note": "It lies on site 1 of O's 3 kinds (3 Ga at a mean 1.91 Å in the crystal) and site 2 of Ga's 2 kinds (6 O at a mean 2.00 Å in the crystal). +2 is never the stable charge. Its own record has further notes. r²SCAN's rests on an extended curve.", "HSE06": 1.17, "DD-r²SCAN": 1.28, "HISS": 1.32, "r²SCAN": 0.93}]}, {"quantity": "the classical barrier to capturing an electron, in eV, where the level is in the gap and the curves give one under 2.5", "methods_and_checks": ["DFT, in supercells of 120 to 224 sites, with the screened hybrid HSE06, r²SCAN with 1/ε∞ of exact exchange (DD-r²SCAN), the middle-range hybrid HISS and plain r²SCAN. Each has its own band edges and its own curves, along the line between the two charges' minima. A small v is a vacancy. These missed their lab check: half of 16 in HSE06 were 0.12 to 2.3 eV where the measured activation energy is under 0.09, so a high one doesn't show that the real capture is slow."], "members": [{"member": "(+3/+2)", "note": "It lies on site 1 of O's 3 kinds (3 Ga at a mean 1.91 Å in the crystal) and site 2 of Ga's 2 kinds (6 O at a mean 2.00 Å in the crystal). +2 is never the stable charge. Its own record has further notes. HSE06's, DD-r²SCAN's, HISS's and r²SCAN's rest on an extended curve.", "HSE06": 0.0, "HISS": 0.01, "r²SCAN": 0.0}, {"member": "(+2/+1)", "note": "It lies on site 1 of O's 3 kinds (3 Ga at a mean 1.91 Å in the crystal) and site 2 of Ga's 2 kinds (6 O at a mean 2.00 Å in the crystal). +2 is never the stable charge. Its own record has further notes. DD-r²SCAN's and HISS's rest on an extended curve."}]}, {"quantity": "the classical barrier to capturing a hole, in eV, where the level is in the gap and the curves give one under 2.5", "methods_and_checks": ["DFT, in supercells of 120 to 224 sites, with the screened hybrid HSE06, r²SCAN with 1/ε∞ of exact exchange (DD-r²SCAN), the middle-range hybrid HISS and plain r²SCAN. Each has its own band edges and its own curves, along the line between the two charges' minima. A small v is a vacancy. These missed their lab check: half of 16 in HSE06 were 0.12 to 2.3 eV where the measured activation energy is under 0.09, so a high one doesn't show that the real capture is slow."], "members": [{"member": "(+3/+2)", "note": "It lies on site 1 of O's 3 kinds (3 Ga at a mean 1.91 Å in the crystal) and site 2 of Ga's 2 kinds (6 O at a mean 2.00 Å in the crystal). +2 is never the stable charge. Its own record has further notes.", "DD-r²SCAN": 0.05, "HISS": 0.06}, {"member": "(+2/+1)", "note": "It lies on site 1 of O's 3 kinds (3 Ga at a mean 1.91 Å in the crystal) and site 2 of Ga's 2 kinds (6 O at a mean 2.00 Å in the crystal). +2 is never the stable charge. Its own record has further notes. r²SCAN's rests on an extended curve.", "HSE06": 0.01, "DD-r²SCAN": 0.05, "HISS": 0.01}]}]}